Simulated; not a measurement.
{"series": "Atoms on a site of S, in monolayer MoS₂ under 2% biaxial tension", "what_changes": "what is put in", "about": "These values are gathered from the members' own records, and the series may have further members that aren't given here. A pair of members is compared in the methods that have both. The methods disagree on it if two put it in opposite orders, each by more than any stated margin, and it's otherwise too close to tell if one is within that margin. Signs are counted likewise. A percentage is null where the mean size is within the margin. Agreement between methods doesn't show that they're right.", "quantities": [{"quantity": "the neutral defect's formation energy, with every element from its own phase, in eV", "methods_and_checks": ["Plane-wave DFT, of single defects or pairs in free-standing monolayers, in cells of 72 to 252 sites at Γ, with no spin–orbit coupling. Each charge's lowest shape and spin was searched for, and charged cells are corrected to a lone defect. HSE06, r²SCAN+rVV10 and rev-vdW-DF2 are relaxed on their own lattices. The screened hybrid, whose exact exchange follows the sheet's screening, is a single point on HSE06's structure. X_Y is X on a site of Y, v a vacancy, ad an adatom and i an interstitial. The levels missed their lab check, by about 15% of the gap against 12 that were measured on substrates, and ordered those no better than chance. HSE06's type of doping was right in 24 of 26 cases. No formation energy was checked against a measurement."], "members": [{"member": "v_S", "HSE06": 3.21, "r²SCAN+rVV10": 3.24, "rev-vdW-DF2": 3.09}, {"member": "H_S", "HSE06": 2.71, "r²SCAN+rVV10": 2.8, "rev-vdW-DF2": 2.81}, {"member": "B_S", "HSE06": 3.96, "r²SCAN+rVV10": 3.95, "rev-vdW-DF2": 3.9}, {"member": "C_S", "HSE06": 3.95, "r²SCAN+rVV10": 3.87, "rev-vdW-DF2": 3.73}, {"member": "N_S", "HSE06": 2.41, "r²SCAN+rVV10": 2.02, "rev-vdW-DF2": 1.94}, {"member": "O_S", "HSE06": -0.75, "r²SCAN+rVV10": -1.07, "rev-vdW-DF2": -1.12}, {"member": "F_S", "HSE06": -0.31, "r²SCAN+rVV10": -0.59, "rev-vdW-DF2": -0.34}, {"member": "Si_S", "HSE06": 3.29, "r²SCAN+rVV10": 3.37, "rev-vdW-DF2": 3.21}, {"member": "P_S", "HSE06": 1.93, "r²SCAN+rVV10": 1.91, "rev-vdW-DF2": 1.85}, {"member": "Cl_S", "note": "In rev-vdW-DF2 a carrier spreads over the cell, unlike in HSE06.", "HSE06": 1.2, "r²SCAN+rVV10": 0.87, "rev-vdW-DF2": 1.0}, {"member": "Ge_S", "HSE06": 3.35, "r²SCAN+rVV10": 3.39, "rev-vdW-DF2": 3.2}, {"member": "As_S", "HSE06": 2.13, "r²SCAN+rVV10": 2.03, "rev-vdW-DF2": 2.01}, {"member": "Se_S", "HSE06": 0.23, "r²SCAN+rVV10": 0.29, "rev-vdW-DF2": 0.34}, {"member": "Br_S", "note": "In rev-vdW-DF2 a carrier spreads over the cell, unlike in HSE06.", "HSE06": 1.57, "r²SCAN+rVV10": 1.54, "rev-vdW-DF2": 1.64}, {"member": "Mo_S", "HSE06": 5.1, "r²SCAN+rVV10": 5.39, "rev-vdW-DF2": 5.49}, {"member": "Sb_S", "HSE06": 2.45, "r²SCAN+rVV10": 2.48, "rev-vdW-DF2": 2.37}, {"member": "Te_S", "HSE06": 0.86, "r²SCAN+rVV10": 0.96, "rev-vdW-DF2": 0.96}, {"member": "I_S", "HSE06": 2.1, "r²SCAN+rVV10": 2.12, "rev-vdW-DF2": 2.15}, {"member": "Au_S", "HSE06": 3.33, "r²SCAN+rVV10": 3.52, "rev-vdW-DF2": 3.32}], "agreement": {"margin": 0.1, "all methods": {"on_each_member's_sign": {"agree": 19, "disagree": 0}, "on_each_pair's_order": {"agree": 160, "disagree": 1, "too_close_to_tell": 10}}, "r²SCAN+rVV10 against HSE06": {"on_each_member's_sign": {"agree": 19, "disagree": 0}, "on_each_pair's_order": {"agree": 161, "disagree": 0, "too_close_to_tell": 10}, "mean_difference": -0.0332, "mean_absolute_difference_as_percent_of_the_mean_size": 5.6, "mean_absolute_difference_in_changes_between_members_as_percent_of_their_mean_size": 11.4}, "rev-vdW-DF2 against HSE06": {"on_each_member's_sign": {"agree": 19, "disagree": 0}, "on_each_pair's_order": {"agree": 160, "disagree": 1, "too_close_to_tell": 10}, "mean_difference": -0.0616, "mean_absolute_difference_as_percent_of_the_mean_size": 6.3, "mean_absolute_difference_in_changes_between_members_as_percent_of_their_mean_size": 11.8}}}, {"quantity": "the (+1/0) level, in eV above the middle of each method's own gap", "methods_and_checks": ["Plane-wave DFT, of single defects or pairs in free-standing monolayers, in cells of 72 to 252 sites at Γ, with no spin–orbit coupling. Each charge's lowest shape and spin was searched for, and charged cells are corrected to a lone defect. HSE06, r²SCAN+rVV10 and rev-vdW-DF2 are relaxed on their own lattices. The screened hybrid, whose exact exchange follows the sheet's screening, is a single point on HSE06's structure. X_Y is X on a site of Y, v a vacancy, ad an adatom and i an interstitial. The levels missed their lab check, by about 15% of the gap against 12 that were measured on substrates, and ordered those no better than chance. HSE06's type of doping was right in 24 of 26 cases. No formation energy was checked against a measurement."], "members": [{"member": "v_S", "note": "HSE06's gap is 1.75 eV.", "HSE06": -1.05, "screened hybrid": -1.07}, {"member": "H_S", "note": "HSE06's gap is 1.75 eV.", "HSE06": -0.48, "screened hybrid": -0.45, "r²SCAN+rVV10": -0.47, "rev-vdW-DF2": -0.38}, {"member": "B_S", "note": "HSE06's gap is 1.75 eV. At the charge +1 the carrier is lower when spread over the cell in r²SCAN+rVV10, where a higher state that holds it is counted.", "HSE06": -1.1, "screened hybrid": -1.08, "r²SCAN+rVV10": -1.03, "rev-vdW-DF2": -0.96}, {"member": "C_S", "note": "No such level was found in or near the gap."}, {"member": "N_S", "note": "HSE06's gap is 1.75 eV.", "HSE06": -0.92, "screened hybrid": -0.9, "r²SCAN+rVV10": -0.79, "rev-vdW-DF2": -0.76}, {"member": "O_S", "note": "No such level was found in or near the gap."}, {"member": "F_S", "note": "HSE06's gap is 1.75 eV.", "HSE06": -0.06, "screened hybrid": -0.01, "r²SCAN+rVV10": -0.04, "rev-vdW-DF2": 0.03}, {"member": "Si_S", "note": "No such level was found in or near the gap."}, {"member": "P_S", "note": "HSE06's gap is 1.75 eV. At the charge +1 the carrier is lower when spread over the cell in HSE06, where a higher state that holds it is counted.", "HSE06": -1.2, "screened hybrid": -1.14, "r²SCAN+rVV10": -0.94, "rev-vdW-DF2": -0.94}, {"member": "Cl_S", "note": "HSE06's gap is 1.75 eV. In rev-vdW-DF2 a carrier spreads over the cell, unlike in HSE06.", "HSE06": 0.24, "screened hybrid": 0.25, "r²SCAN+rVV10": 0.18, "rev-vdW-DF2": 0.22}, {"member": "Ge_S", "note": "HSE06's gap is 1.75 eV. At the charge +1 the carrier is lower when spread over the cell in r²SCAN+rVV10, where a higher state that holds it is counted.", "HSE06": -1.03, "screened hybrid": -0.95, "r²SCAN+rVV10": -1.12, "rev-vdW-DF2": -0.93}, {"member": "As_S", "note": "HSE06's gap is 1.75 eV. The defect overlaps its images, so this value depends on the cell's size. At the charge +1 the carrier is lower when spread over the cell in HSE06, where a higher state that holds it is counted.", "HSE06": -1.19}, {"member": "Se_S", "note": "No such level was found in or near the gap."}, {"member": "Br_S", "note": "HSE06's gap is 1.75 eV. In rev-vdW-DF2 a carrier spreads over the cell, unlike in HSE06.", "HSE06": 0.24, "screened hybrid": 0.24, "r²SCAN+rVV10": 0.18, "rev-vdW-DF2": 0.22}, {"member": "Mo_S", "note": "HSE06's gap is 1.75 eV.", "HSE06": -0.58, "screened hybrid": -0.53, "r²SCAN+rVV10": -0.53, "rev-vdW-DF2": -0.43}, {"member": "Sb_S", "note": "HSE06's gap is 1.75 eV.", "HSE06": -1.11, "screened hybrid": -1.09}, {"member": "Te_S", "note": "No such level was found in or near the gap."}, {"member": "I_S", "note": "HSE06's gap is 1.75 eV.", "HSE06": 0.22, "screened hybrid": 0.21, "r²SCAN+rVV10": 0.16, "rev-vdW-DF2": 0.21}, {"member": "Au_S", "note": "HSE06's gap is 1.75 eV.", "HSE06": -0.21, "screened hybrid": -0.2, "r²SCAN+rVV10": -0.23, "rev-vdW-DF2": -0.19}], "agreement": {"margin": 0.1, "all methods": {"on_each_member's_sign": {"agree": 12, "disagree": 0, "too_close_to_tell": 1}, "on_each_pair's_order": {"agree": 63, "disagree": 1, "too_close_to_tell": 14}}, "screened hybrid against HSE06": {"on_each_member's_sign": {"agree": 12, "disagree": 0, "too_close_to_tell": 1}, "on_each_pair's_order": {"agree": 64, "disagree": 0, "too_close_to_tell": 14}, "mean_difference": 0.0246, "mean_absolute_difference_as_percent_of_the_mean_size": 4.5, "mean_absolute_difference_in_changes_between_members_as_percent_of_their_mean_size": 5.1}, "r²SCAN+rVV10 against HSE06": {"on_each_member's_sign": {"agree": 10, "disagree": 0, "too_close_to_tell": 1}, "on_each_pair's_order": {"agree": 48, "disagree": 1, "too_close_to_tell": 6}, "mean_difference": 0.0227, "mean_absolute_difference_as_percent_of_the_mean_size": 13.2, "mean_absolute_difference_in_changes_between_members_as_percent_of_their_mean_size": 17.2}, "rev-vdW-DF2 against HSE06": {"on_each_member's_sign": {"agree": 10, "disagree": 0, "too_close_to_tell": 1}, "on_each_pair's_order": {"agree": 48, "disagree": 0, "too_close_to_tell": 7}, "mean_difference": 0.0882, "mean_absolute_difference_as_percent_of_the_mean_size": 17.0, "mean_absolute_difference_in_changes_between_members_as_percent_of_their_mean_size": 15.5}}}, {"quantity": "the (0/-1) level, in eV above the middle of each method's own gap", "methods_and_checks": ["Plane-wave DFT, of single defects or pairs in free-standing monolayers, in cells of 72 to 252 sites at Γ, with no spin–orbit coupling. Each charge's lowest shape and spin was searched for, and charged cells are corrected to a lone defect. HSE06, r²SCAN+rVV10 and rev-vdW-DF2 are relaxed on their own lattices. The screened hybrid, whose exact exchange follows the sheet's screening, is a single point on HSE06's structure. X_Y is X on a site of Y, v a vacancy, ad an adatom and i an interstitial. The levels missed their lab check, by about 15% of the gap against 12 that were measured on substrates, and ordered those no better than chance. HSE06's type of doping was right in 24 of 26 cases. No formation energy was checked against a measurement."], "members": [{"member": "v_S", "note": "HSE06's gap is 1.75 eV.", "HSE06": 0.54, "screened hybrid": 0.6, "r²SCAN+rVV10": 0.58, "rev-vdW-DF2": 0.7}, {"member": "H_S", "note": "HSE06's gap is 1.75 eV.", "HSE06": 0.5, "screened hybrid": 0.51, "r²SCAN+rVV10": 0.49, "rev-vdW-DF2": 0.58}, {"member": "B_S", "note": "HSE06's gap is 1.75 eV.", "HSE06": -0.15, "screened hybrid": -0.13, "r²SCAN+rVV10": -0.11, "rev-vdW-DF2": -0.13}, {"member": "C_S", "note": "HSE06's gap is 1.75 eV.", "HSE06": 0.61, "screened hybrid": 0.5, "r²SCAN+rVV10": 0.52, "rev-vdW-DF2": 0.57}, {"member": "N_S", "note": "HSE06's gap is 1.75 eV.", "HSE06": 0.13, "screened hybrid": 0.12, "r²SCAN+rVV10": 0.14, "rev-vdW-DF2": 0.13}, {"member": "O_S", "note": "No such level was found in or near the gap."}, {"member": "F_S", "note": "HSE06's gap is 1.75 eV.", "HSE06": 1.05, "screened hybrid": 1.07}, {"member": "Si_S", "note": "HSE06's gap is 1.75 eV.", "HSE06": 0.24, "screened hybrid": 0.14, "r²SCAN+rVV10": 0.19, "rev-vdW-DF2": 0.25}, {"member": "P_S", "note": "HSE06's gap is 1.75 eV.", "HSE06": -0.19, "screened hybrid": -0.18, "r²SCAN+rVV10": -0.14, "rev-vdW-DF2": -0.16}, {"member": "Cl_S", "note": "HSE06's gap is 1.75 eV.", "HSE06": 1.05, "screened hybrid": 1.04}, {"member": "Ge_S", "note": "HSE06's gap is 1.75 eV.", "HSE06": 0.09, "screened hybrid": 0.01, "r²SCAN+rVV10": 0.05, "rev-vdW-DF2": 0.11}, {"member": "As_S", "note": "HSE06's gap is 1.75 eV.", "HSE06": -0.36, "screened hybrid": -0.34, "r²SCAN+rVV10": -0.22, "rev-vdW-DF2": -0.24}, {"member": "Se_S", "note": "No such level was found in or near the gap."}, {"member": "Br_S", "note": "HSE06's gap is 1.75 eV.", "HSE06": 1.05, "screened hybrid": 1.03}, {"member": "Mo_S", "note": "HSE06's gap is 1.75 eV.", "HSE06": 0.44, "screened hybrid": 0.47, "r²SCAN+rVV10": 0.46, "rev-vdW-DF2": 0.64}, {"member": "Sb_S", "note": "HSE06's gap is 1.75 eV.", "HSE06": -0.23, "screened hybrid": -0.2, "r²SCAN+rVV10": -0.23, "rev-vdW-DF2": -0.19}, {"member": "Te_S", "note": "No such level was found in or near the gap."}, {"member": "I_S", "note": "HSE06's gap is 1.75 eV. The defect overlaps its images, so this value depends on the cell's size. In r²SCAN+rVV10 it moves by +0.13 eV from Γ to the zone's boundary.", "HSE06": 1.02, "screened hybrid": 1.01, "r²SCAN+rVV10": 0.89}, {"member": "Au_S", "note": "HSE06's gap is 1.75 eV.", "HSE06": 0.65, "screened hybrid": 0.68, "r²SCAN+rVV10": 0.63, "rev-vdW-DF2": 0.7}], "agreement": {"margin": 0.1, "all methods": {"on_each_member's_sign": {"agree": 15, "disagree": 0, "too_close_to_tell": 1}, "on_each_pair's_order": {"agree": 98, "disagree": 0, "too_close_to_tell": 22}}, "screened hybrid against HSE06": {"on_each_member's_sign": {"agree": 15, "disagree": 0, "too_close_to_tell": 1}, "on_each_pair's_order": {"agree": 101, "disagree": 0, "too_close_to_tell": 19}, "mean_difference": -0.00688, "mean_absolute_difference_as_percent_of_the_mean_size": 6.9, "mean_absolute_difference_in_changes_between_members_as_percent_of_their_mean_size": 9.2}, "r²SCAN+rVV10 against HSE06": {"on_each_member's_sign": {"agree": 12, "disagree": 0, "too_close_to_tell": 1}, "on_each_pair's_order": {"agree": 63, "disagree": 0, "too_close_to_tell": 15}, "mean_difference": -0.00308, "mean_absolute_difference_as_percent_of_the_mean_size": 12.4, "mean_absolute_difference_in_changes_between_members_as_percent_of_their_mean_size": 15.8}, "rev-vdW-DF2 against HSE06": {"on_each_member's_sign": {"agree": 11, "disagree": 0, "too_close_to_tell": 1}, "on_each_pair's_order": {"agree": 51, "disagree": 0, "too_close_to_tell": 15}, "mean_difference": 0.0575, "mean_absolute_difference_as_percent_of_the_mean_size": 18.6, "mean_absolute_difference_in_changes_between_members_as_percent_of_their_mean_size": 18.6}}}]}